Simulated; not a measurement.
{"formula": "Mn6Ga2N", "space_group": "P4/mmm", "property": "relaxed structure and formation energy", "method": {"name": "r²SCAN", "program": "dft", "known_error": "On magnetic metals in our tests, it missed measured formation enthalpies by 0.08 eV per atom and volumes by 2% on average. Its competing phases and elements may have used any of our builds. Put on one zero, their energies agreed within 0.13 meV per atom in nine of ten, but about one magnetic run in fifty ended in another state."}, "notes": ["A learned potential took the relaxation's first steps, and DFT finished it. No distortion of lower symmetry was looked for, except any that an order of spins or orbitals brings, so the crystal may be unstable against one.", "The hull is built from a list of measured and predicted phases of these elements, in the same method. Most of those were relaxed by a learned potential and then loosely by DFT, which in a few left the potential's cell as it was.", "In our tests the cohesive energies of 22 transition metals missed by 0.4 eV per atom on average, and a compound carries its elements' errors in proportion.", "The states at the Fermi level are averaged over about 0.1 eV.", "A label such as Mn1 counts that element's sites, in the structure's order.", "Our list of phases has no other structure of this formula, so none was compared.", "r²SCAN can give a metal moments that are too large, or that the real one lacks, and can choose the wrong order.", "r²SCAN's large moments on Mn made several metals' volumes over 5% too large in our tests."], "structure": {"cell": {"a": 3.992, "c": 7.694}, "sites": [["Mn", "2e", 0, 0.5, 0.5], ["Mn", "2f", 0, 0.5, 0], ["Mn", "2g", 0, 0, 0.2588], ["Ga", "2h", 0.5, 0.5, 0.2608], ["N", "1a", 0, 0, 0]], "relaxed_in": "r²SCAN", "before_relaxation": {"source": "a calculated one, made by putting other elements into a structure from the Materials Project or the Crystallography Open Database and relaxing it with the learned potential PET-OMat", "space_group": "P4/mmm", "cell": {"a": 3.792, "c": 7.185}, "sites": [["Mn", "2e", 0, 0.5, 0.5], ["Mn", "2f", 0, 0.5, 0], ["Mn", "2g", 0, 0, 0.267], ["Ga", "2h", 0.5, 0.5, 0.2562], ["N", "1a", 0, 0, 0]]}}, "values": {"formation_energy_eV_per_atom": -0.287, "energy_above_hull_meV_per_atom": 17, "cohesive_energy_eV_per_atom": 3.6, "band_gap_eV": 0.0, "states_at_fermi_level_per_eV_per_atom": 0.61, "unenhanced_sommerfeld_coefficient_mJ_per_K2_per_mol_of_atoms": 1.43, "density_g_per_cm3": 6.54, "volume_Å3_per_atom": 13.62, "magnetic_order": "ferrimagnetic", "kind_of_order_is_decided_in_this_method": true, "net_moment_μB_per_formula_unit": 7.54, "dimensions_of_bonding": 3, "is_polar": false, "nearest_neighbours_Å": {"Mn–N": 1.99, "Mn–Ga": 2.71}, "neighbours": {"Mn1": "4 Ga at 2.71 Å and 8 Mn (4 at 2.73 and 4 at 2.82 Å) [cuboctahedron]", "Mn2": "2 N at 2.00 Å (180° apart), 8 Mn at 2.82 Å and 4 Ga at 2.83 Å", "Mn3": "1 N at 1.99 Å, 8 Mn (4 at 2.73 and 4 at 2.82 Å) and 4 Ga at 2.82 Å", "Ga": "12 Mn (4 at 2.71, 4 at 2.82 and 4 at 2.83 Å) [cuboctahedron]", "N": "6 Mn (2 at 1.99 and 4 at 2.00 Å) [NMn₆ octahedron]"}, "shortest_distances_of_other_pairs_Å": {"Ga–Ga": 3.68}, "lowest_mixture_of_other_formulas": [{"formula": "Mn3GaN", "space_group": "Pm-3m", "share_of_atoms": 0.556, "formation_energy_eV_per_atom": -0.411, "structure_is_from": "the Materials Project"}, {"formula": "Mn3Ga", "space_group": "I4/mmm", "share_of_atoms": 0.444, "formation_energy_eV_per_atom": -0.172, "structure_is_from": "the Materials Project"}], "energy_above_that_mixture_meV_per_atom": 17}, "notes_on_the_results": {"notes": ["The formation energy is relative to antiferromagnetic δ-Mn (lower in r²SCAN than its usual form), α-Ga and N₂ molecules."]}, "run_times": {"relaxation_and_ground_state": ["The learned potential PET-OMat, first guess at the structure, which DFT may not use (9 atoms): 5 s on 4 vCPUs (Intel Xeon).", "r²SCAN single point, 33 runs (spin-polarised): from 7 s (9 atoms, 100 k-points) to 3.6 min (18 atoms, 392 k-points) on 4 vCPUs, summing to 18 min.", "r²SCAN single point (18 atoms, 196 k-points, spin-polarised, light settings): 13 s on 16 vCPUs (Intel Xeon).", "r²SCAN relaxation, 2 runs (spin-polarised): 5 s (18 atoms, 196 k-points, 6 steps) and 6 s (9 atoms, 384 k-points, 11 steps) on one H100 GPU.", "r²SCAN relaxation, 6 runs (9 atoms, spin-polarised): from 17 s (294 k-points, 6 steps) to 54 s (810 k-points, 4 steps) on 4 vCPUs, summing to 2.8 min.", "r²SCAN single point with band energies (9 atoms, 784 k-points, bands at 186 k-points, spin-polarised): 25 s on 4 vCPUs (Intel Xeon 6975P-C).", "Together these used 89 vCPU-minutes and 11 s of an H100."]}}